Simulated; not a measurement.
{"step": "Al(iPr-amd)* → Al* + iPr-amd*", "abbreviations": {"iPr-amd": "N,N'-diisopropylacetamidinate, C8H17N2"}, "face": "Ni₂Al₃(10-11)", "about": "Part of a network of reactions for the thermal atomic layer deposition of Ni2Al3 on itself. The slab was cut from the crystal at rev-vdW-DF2's lattice (a = 4.023, c = 4.895 Å), and is 8.5 Å thick, with its lowest 56% of atoms held and Al outermost. In rev-vdW-DF2 it had the lowest surface energy of 27 endings of 9 low-index faces that aren't polar, each in its smallest cell, at chemical potentials midway between those of the film's equilibria with its two neighbouring solids. In rev-vdW-DF2's tests of this slab with Cl, CO and an adatom, a finer k-mesh than the energies' moved an energy of adsorption by up to 0.01 eV (0.9%), a wider cell (where the site was the same) by 0.01 eV (0.9%), and more held layers by 0.04 eV (2.9%), where the percentages are of those energies' mean size.", "method": "Plane-wave PAW DFT in our DFT code. rev-vdW-DF2 made the structures and vibrations, from starts that learned potentials proposed, and r²SCAN+rVV10, optB88-vdW and RPBE are single points on those structures. optB88-vdW is close kin to rev-vdW-DF2, so their agreement shows little, and RPBE has no dispersion, so it binds large fragments too weakly. A star marks what is adsorbed. Each fragment is alone in its cell on a clean face, where a film that grows is crowded and rough. Energies are electronic, with no zero-point energy unless they say so. The slab is Al96Ni48, with its lowest 80 atoms held, in a cell of 1.93 nm² by 27.5 Å, with a dipole correction. Its k-mesh is 2×2 shifted for structures and 3×3 for energies, which are extrapolated from a Gaussian smearing of 0.2 eV. Each energy had a search for lower electronic states. rev-vdW-DF2's also tested for a magnet, and the other methods have spin only where it found one. Wavenumbers are with the slab held still, so by the reduced mass the stretch of a bond to one of its atoms is too low, by up to about half where that atom is much the lighter. Reactants and products are each at their lowest found, and apart, from runs that aren't among those timed here. Atoms count as bonded within 1.22 times the sum of their covalent radii plus 0.1 Å, and hollows of different stacking aren't told apart.", "search": "The learned potential PET-MAD began 32 scans, and refined the lowest. Another learned potential climbed from 32 copies of the lowest tops. DFT tried 2 of the lowest paths, and a lower one may exist. Moves between sites and conformers are taken to be faster than the step. One calculator jumped between all these structures, which is the likely cause of any warning on its trajectory's energy.", "known_errors": ["Against 15 barriers of small molecules on Ru, Rh, Ir and NiAl, derived from measurements (three are those of functionals that match molecular beams, one of them RPBE), the mean absolute error was 0.41 eV (46% of the mean size) in rev-vdW-DF2, 0.50 (55%) in r²SCAN+rVV10, 0.35 (39%) in optB88-vdW and 0.16 (18%) in RPBE. On average rev-vdW-DF2 put the 7 from the gas 0.56 eV (77%) too low, the 5 splittings on the surface 0.29 eV (31%) too low and the 3 recombinations 0.28 eV (22%) too high. In rev-vdW-DF2, 29 differences between them of over 0.2 eV (0.87 on average) were 58% off, and 86% had the right sign. So rev-vdW-DF2 missed our pass mark (0.2 eV and 25%, with differences under 50% off and 85% right in sign). RPBE met it. Trends between faces are barely tested. No measured case had a halogen, a precursor or a large ligand, or was on Mo or a silicide.", "In all 26 whole reactions that were checked against tabulated enthalpies (of metal halides, carbonyls and RuO₄), all four methods put the way from the gaseous precursor to the film too far uphill, by a mean 1.6 to 1.9 eV a molecule (47% to 57% of the mean size). Their spread doesn't show this error, and how it's shared among the steps is unknown.", "A random 162 steps were searched again on PET-MAD alone, about three times as hard and from another seed. In rev-vdW-DF2 its top was over 0.1 eV lower (about 14% of a typical barrier) in 24, and that much higher in 11. Only 10 of the lower ones were converged saddles that lead to the products, and those were at most 0.5 eV lower.", "As a test of the program alone, VASP made r²SCAN+rVV10 single points on the same structures for 1099 steps of smaller fragments without spin. Its barriers differed from our DFT code's by a mean 0.004 eV (0.6% of their mean size), and by at most 0.03."], "outcome": "The top is a saddle that was converged on DFT's forces, with a negative curvature along its mode. DFT relaxations from its two sides gave the structures before and after it. Those could stop at 0.05 eV/Å, so either may be a shelf and no true minimum. It's the highest point of a path of several stages, not all of which DFT followed.", "top_above_the_reactants_eV": {"rev-vdW-DF2": 0.83, "r²SCAN+rVV10": 0.95, "optB88-vdW": 0.88, "RPBE": 0.6, "range": "0.35 eV, 43% of their mean size (0.12 eV without RPBE)"}, "reaction_energy_eV": {"rev-vdW-DF2": -0.63, "r²SCAN+rVV10": -0.72, "optB88-vdW": -0.61, "RPBE": -1.14, "range": "0.53 eV, 68% of their mean size (0.11 eV without RPBE)", "signs": "agree"}, "rates": {"about": "By transition-state theory, at kT/h over the highest in free energy of the top and the two sides, with no tunnelling, diffusion or count of equivalent paths. Where two fragments meet, a constant is per site, and is to be multiplied by both coverages. The adsorbate's atoms vibrate harmonically on a rigid slab, with imaginary modes and those under 50 cm⁻¹ raised to that, which understates the entropy of what is loosely bound.", "°C": [200, 300, 400], "forward": {"rev-vdW-DF2_zero_point_change_to_the_top_eV": 0.03, "rev-vdW-DF2_prefactor_over_the_top_at_300_°C_per_s": "4.4e+13", "log10_rate_constant_per_s": {"rev-vdW-DF2": [4.4, 6.1, 7.2], "r²SCAN+rVV10": [3.2, 5.0, 6.3], "optB88-vdW": [3.9, 5.7, 6.9], "RPBE": [6.8, 8.1, 8.9], "range": [3.6, 3.1, 2.6], "range_without_RPBE": [1.2, 1.1, 0.9]}}, "backward": {"rev-vdW-DF2_zero_point_change_to_the_top_eV": -0.04, "rev-vdW-DF2_prefactor_over_the_top_at_300_°C_per_s": "2.6e+12", "log10_rate_constant_per_s": {"rev-vdW-DF2": [-2.8, -0.1, 1.8], "r²SCAN+rVV10": [-5.0, -1.9, 0.2], "optB88-vdW": [-3.1, -0.4, 1.6], "RPBE": [-5.8, -2.6, -0.3], "range": [3.0, 2.5, 2.1], "range_without_RPBE": [2.2, 1.8, 1.6]}}}, "in_rev-vdW-DF2": {"apart": {"Al(iPr-amd)*": "Al to 3 Al; C to 1 Al; N to 1 Al (×2)", "Al*": "Al to 4 Al", "iPr-amd*": "N to 1 Al (×2)"}, "along_the_path": {"before": {"eV_against_the_top_on_the_structures_mesh": -0.04, "parting_Al1–N7_Å": 2.11, "bonded": "Al to 4 Al and 1 Ni; N to 1 Al (×2)"}, "top": {"eV_against_the_top_on_the_structures_mesh": 0.0, "parting_Al1–N7_Å": 2.5, "bonded": "Al to 3 Al; N to 1 Al (×2)"}, "after": {"eV_against_the_top_on_the_structures_mesh": -0.89, "parting_Al1–N7_Å": 4.39, "bonded": "Al to 4 Al; N to 1 Al (×2)"}}, "at_the_top": {"bonds_to_the_slab_Å": {"Al1–Al(s)": [2.52, 2.57, 3.14], "N7–Al(s)": [2.04], "N18–Al(s)": [2.07]}, "own_bonds_Å": {"C2–C6": 1.51, "C6–N7": 1.37, "N7–C8": 1.5, "C8–C10": 1.54, "C8–C14": 1.53, "C6–N18": 1.33, "N18–C19": 1.49, "C19–C21": 1.53, "C19–C25": 1.53}, "bader_charge_e": -1.03, "bader_charges_e": {"Al1": 0.07, "C2": 0.01, "C6": 0.96, "N7": -1.39, "C8": 0.3, "C10": -0.01, "C14": 0.01, "N18": -1.31, "C19": 0.34, "C21": 0.02, "C25": 0.01}, "work_function_eV": {"clean": 3.88, "with_it": 3.23}, "largest_move_of_a_slab_atom_Å": 0.33, "wavenumbers_cm-1": "78i 34 61 63 75 84 122 129 149 155 174 189 212 217 229 240 242 254 274 297 326 384 415 431 462 488 507 551 670 757 808 862 891 903 908 920 933 988 999 1018 1088 1101 1114 1122 1144 1155 1285 1298 1303 1335 1345 1346 1357 1363 1365 1400 1405 1409 1413 1422 1423 1433 1435 1440 1453 1462 1464 2856 2900 2911 2925 2931 2956 2969 2973 2984 2992 2998 3002 3008 3015 3018 3024 3123", "structure_Å": "Al1 0.00 0.00 1.75; C2 3.34 0.81 4.23; H3 3.40 1.89 4.38; H4 4.36 0.41 4.30; H5 2.76 0.39 5.07; C6 2.74 0.48 2.89; N7 2.01 1.42 2.22; C8 1.53 2.66 2.91; H9 0.84 3.08 2.15; C10 2.59 3.75 3.18; H11 2.15 4.74 3.02; H12 2.96 3.73 4.22; H13 3.45 3.65 2.50; C14 0.65 2.42 4.14; H15 0.14 3.36 4.40; H16 -0.13 1.67 3.92; H17 1.22 2.09 5.02; N18 2.94 -0.72 2.34; C19 3.47 -1.79 3.25; H20 3.41 -1.40 4.27; C21 2.57 -3.02 3.25; H22 2.88 -3.70 4.06; H23 2.64 -3.59 2.30; H24 1.51 -2.75 3.38; C25 4.92 -2.15 2.98; H26 5.57 -1.26 2.95; H27 5.29 -2.83 3.77; H28 5.02 -2.67 2.01; Al(s) 0.15 -1.90 0.04; Al(s) 2.17 1.67 0.20; Al(s) -1.01 1.48 -0.03; Al(s) 2.75 -1.00 0.29"}}, "notes": ["Whatever has over nine atoms other than H is in a wider cell than the rest. Each energy is taken against its own cell's clean slab."], "run_times": ["a search for a fragment's poses with the learned potential PET-MAD (172 atoms): 1,423 s on 16 vCPUs (AMD EPYC).", "a search for a step's saddles with the learned potential PET-MAD (172 atoms): 4,100 s on 16 vCPUs (AMD EPYC).", "rev-vdW-DF2 search for a saddle and its ends in our DFT code, with the learned potential PET-MAD choosing the steps (172 atoms): 3,144 s on 16 vCPUs (Intel Xeon).", "rev-vdW-DF2 relaxation of a slab in our DFT code (144 atoms): 128 s on 16 vCPUs (Intel Xeon).", "rev-vdW-DF2 single point on a slab in our DFT code, with a search for lower electronic states, 2 runs (144 atoms): 99 to 707 s each on 16 vCPUs (AMD EPYC, Intel Xeon).", "r²SCAN+rVV10 single point on a slab in our DFT code, with a search for lower electronic states, 2 runs (144 to 172 atoms): 380 to 1,219 s each on 16 vCPUs (Intel Xeon).", "optB88-vdW single point on a slab in our DFT code, with a search for lower electronic states, 2 runs (144 to 172 atoms): 102 to 391 s each on 16 vCPUs (AMD EPYC, Intel Xeon).", "RPBE single point on a slab in our DFT code, with a search for lower electronic states, 2 runs (144 to 172 atoms): 76 to 147 s each on 16 vCPUs (AMD EPYC, Intel Xeon).", "searches for saddles and their ends with a learned potential, and not DFT (172 atoms): 29 s on one shared H100.", "a run of our DFT code that needed more memory (172 atoms): 368 s on 16 vCPUs (AMD EPYC).", "rev-vdW-DF2 single point on a slab in our DFT code, with a search for lower electronic states (172 atoms): 286 s on 32 vCPUs (AMD EPYC).", "rev-vdW-DF2 force constants of an adsorbate by finite differences in our DFT code, 5 runs (172 atoms): 1,104 to 4,435 s each on 16 vCPUs (AMD EPYC, Intel Xeon)."]}